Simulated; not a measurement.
{"formula": "Y3Al5O12", "space_group": "Ia-3d", "property": "a dopant's or impurity's charge states, levels and formation energy", "of": {"defect": "S on O's site"}, "series": ["Guests on O's site in Y3Al5O12 (Ia-3d)", "S on O's site in different crystals"], "results": {"r²SCAN": {"method": {"name": "r²SCAN supercell at one k-point, searched from several starting structures in PBEsol, corrected for its size, and set against HSE06's band edges, with the energies of the states that are stable or nearly so from a larger supercell of 160 atoms", "program": "VASP 6.6.1 for the supercells and the alignment of the band edges, and our DFT code for the host's permittivities, gap in HSE06 and competing phases, with our own scripts for the search, the relaxations and the size correction", "known_error": "As it's run here, against 16 measured levels of s and p elements on a site (12 in Si or Ge), this method was 0.09 eV off on average, or 7% of the gap (34% at worst), where guessing mid-gap is 31% off. That passed our mark. It gave no value for 2 more. The tests of the method as it's run here weren't blind: the calculation, and our rules for which values count, were refined after results on those cases had been seen, though nothing was fitted to them. Formation energies were checked only for 8 interstitial 3d metals in Si, and were 0.43 eV (16%) from measured ones on average, and mostly too low.", "formation_energies": "They are VASP's, all lowered by 0.14 eV, which is our DFT code's difference from it on single points at a charge of 0, each with its own elements. That is because VASP's PAW files here are lighter. At a charge of +6 the shifted energy still lies about 0.18 eV above our DFT code's."}, "values": {"host_band_gap_in_HSE06_eV": 6.25, "stable_charges": [6, 4, 2, 0], "further_charges_may_be_stable": true, "transition_levels": [{"charges": "+6/+4", "above_valence_band_eV": 1.03, "below_conduction_band_eV": 5.22}, {"charges": "+4/+2", "above_valence_band_eV": 1.72, "below_conduction_band_eV": 4.53}, {"charges": "+2/0", "above_valence_band_eV": 1.89, "below_conduction_band_eV": 4.37}], "formation_energy_with_fermi_level_at_valence_band_top_eV": {"+6": -6.52, "+5": -4.99, "+4": -4.46, "+3": -2.35, "+2": -1.01, "+1": 0.99, "0": 2.76, "-1": 9.21}, "formation_energy_with_fermi_level_in_mid_gap_eV": 2.76, "growth_for_these_energies": {"favours_the_defect": "most", "chemical_potentials_from_elements_at_0_K_eV": {"S": 0.0, "O": -2.56}, "in_equilibrium_with": ["solid Al₂O₃ from the Materials Project", "solid Y₂O₂S from the Materials Project"]}, "capture_of_a_carrier": {"charge_before": 4, "captures": "electron", "zero_phonon_line_eV": 4.14, "relaxation_energy_eV": 2.64, "mean_phonon_energy_meV": null, "huang_rhys_factor": null, "classical_barrier_to_nonradiative_capture_eV": 0.21, "emission_peak_if_radiative_eV": 1.49, "emission_width_at_300_K_eV": null}}, "bader_charges": {"method": "Bader's partition of r²SCAN's density in our DFT code, on VASP's structures and spins, in units of e. They are usually much smaller than formal charges.", "by_the_cell's_charge": {"+6": {"guest": 2.61, "atom_that_it_replaces": -1.64, "nearest_neighbours": [{"element": "O", "count": 3, "mean_charge": -1.46, "in_the_perfect_crystal": -1.64}]}, "+4": {"guest": 1.07, "atom_that_it_replaces": -1.64, "nearest_neighbours": [{"element": "O", "count": 2, "mean_charge": -1.42, "in_the_perfect_crystal": -1.64}]}, "+2": {"guest": -0.37, "atom_that_it_replaces": -1.64, "nearest_neighbours": [{"element": "O", "count": 1, "mean_charge": -1.36, "in_the_perfect_crystal": -1.64}]}, "0": {"guest": -1.5, "atom_that_it_replaces": -1.64, "nearest_neighbours": [{"element": "Y", "count": 2, "mean_charge": 2.21, "in_the_perfect_crystal": 2.25}, {"element": "Al", "count": 2, "mean_charge": 2.56, "in_the_perfect_crystal": 2.59}]}}}, "second_code": {"method": "Our DFT code repeated the stable states in r²SCAN as single points on VASP's structures and spins, with its own PAW files and its own energies of the elements. It then searched each for a lower electronic state, with the spin free and the atoms held. The structures, the band edges, any change in a larger supercell and any hydrogen-like estimate are taken from the first calculation, so those aren't checked.", "levels_above_valence_band": {"(+6/+4)": {"VASP_eV": 1.03, "dft_eV": 1.08, "difference_as_percent_of_the_gap": 0.8}, "(+4/+2)": {"VASP_eV": 1.72, "dft_eV": 1.75, "difference_as_percent_of_the_gap": 0.3}, "(+2/0)": {"VASP_eV": 1.89, "dft_eV": 1.9, "difference_as_percent_of_the_gap": 0.2}}, "formation_energy_from_the_elements_in_mid_gap": {"VASP_eV": 5.46, "dft_eV": 5.32, "difference_as_percent": -2.6}, "search_by_charge": {"+6": "It found no state more than 0.05 eV lower.", "+4": "It found no state more than 0.05 eV lower.", "+2": "It found no state more than 0.05 eV lower.", "0": "It found no state more than 0.05 eV lower."}}, "g0w0": {"method": "Our DFT code ran G₀W₀ from r²SCAN, without spin–orbit coupling, on the host's own cell, with a k-mesh of 2×2×2, and on the defect's closed shells, with the supercell's 80 sites and one k-point. A closed shell's quasiparticle gives the level with the atoms held, and our own code corrects that for the cell's size, taking its charge as a point. VASP's energy of the relaxation that follows is added where an electron leaves, and subtracted where one arrives. A level that takes several electrons at once is the mean of its steps. These levels weren't converged in the cell's size or checked against measurements, and a d or f level can depend strongly on the functional from which G₀W₀ starts.", "host's_gap_eV": 7.38, "levels": {"(+6/+4)": {"r²SCAN's_level_as_percent_of_HSE06's_gap": 16, "G₀W₀'s_level_above_its_valence_band_eV": 1.4, "as_percent_of_its_gap": 19, "steps": [{"from_charge": 6, "to_charge": 5, "G₀W₀'s_level_with_the_atoms_held_eV": 4.71, "r²SCAN's_relaxation_energy_eV": 2.78, "change_in_a_larger_supercell_eV": 0.26}, {"from_charge": 4, "to_charge": 5, "G₀W₀'s_level_with_the_atoms_held_eV": -0.34, "r²SCAN's_relaxation_energy_eV": 0.88, "change_in_a_larger_supercell_eV": 0.08}]}, "(+4/+2)": {"r²SCAN's_level_as_percent_of_HSE06's_gap": 28, "G₀W₀'s_level_above_its_valence_band_eV": 1.95, "as_percent_of_its_gap": 26, "steps": [{"from_charge": 4, "to_charge": 3, "G₀W₀'s_level_with_the_atoms_held_eV": 5.28, "r²SCAN's_relaxation_energy_eV": 2.65, "change_in_a_larger_supercell_eV": 0.07}, {"from_charge": 2, "to_charge": 3, "G₀W₀'s_level_with_the_atoms_held_eV": -0.27, "r²SCAN's_relaxation_energy_eV": 1.42, "change_in_a_larger_supercell_eV": 0.02}]}, "(+2/0)": {"r²SCAN's_level_as_percent_of_HSE06's_gap": 30, "G₀W₀'s_level_above_its_valence_band_eV": 2.31, "as_percent_of_its_gap": 31, "steps": [{"from_charge": 2, "to_charge": 1, "G₀W₀'s_level_with_the_atoms_held_eV": 5.13, "r²SCAN's_relaxation_energy_eV": 2.57, "change_in_a_larger_supercell_eV": 0.03}, {"from_charge": 0, "to_charge": 1, "G₀W₀'s_level_with_the_atoms_held_eV": 1.15, "r²SCAN's_relaxation_energy_eV": 0.88, "change_in_a_larger_supercell_eV": -0.01}]}}}}, "HSE06": {"method": {"name": "HSE06 supercell at one k-point, with the atoms relaxed from where r²SCAN left them after a search in PBEsol, and corrected for its size, with r²SCAN's changes of energy in a larger supercell of 160 atoms", "program": "Our DFT code, after the semilocal runs in VASP 6.6.1, with our own scripts for the search, the relaxations and the size correction", "known_error": "As it's run here, against 18 measured levels of s and p elements on a site (13 in Si or Ge), this method was 0.08 eV off on average, or 9% of the gap (36% at worst), and mostly too high, where guessing mid-gap is 32% off. That passed our mark. The tests of the method as it's run here weren't blind: the calculation, and our rules for which values count, were refined after results on those cases had been seen, though nothing was fitted to them."}, "values": {"host_band_gap_eV": 6.28, "stable_charges": [6, 4, 2, 0], "further_charges_may_be_stable": true, "transition_levels": [{"charges": "+6/+4", "above_valence_band_eV": 1.16, "below_conduction_band_eV": 5.12}, {"charges": "+4/+2", "above_valence_band_eV": 1.81, "below_conduction_band_eV": 4.48}, {"charges": "+2/0", "above_valence_band_eV": 1.92, "below_conduction_band_eV": 4.36}]}}, "DD-RSH-CAM": {"method": {"name": "DD-RSH-CAM supercell at one k-point, with the atoms relaxed from where r²SCAN left them after a search in PBEsol, and corrected for its size, with r²SCAN's changes of energy in a larger supercell of 160 atoms", "program": "Our DFT code, after the semilocal runs in VASP 6.6.1, with our own scripts for the search, the relaxations and the size correction", "known_error": "As it's run here, against 16 measured levels of s and p elements on a site (13 in Si or Ge), this method was 0.10 eV off on average, or 10% of the gap (42% at worst), and mostly too high, where guessing mid-gap is 31% off. That passed our mark. It gave no value for 2 more. The tests of the method as it's run here weren't blind: the calculation, and our rules for which values count, were refined after results on those cases had been seen, though nothing was fitted to them."}, "values": {"host_band_gap_eV": 8.08, "stable_charges": [6, 4, 2, 0], "further_charges_may_be_stable": true, "transition_levels": [{"charges": "+6/+4", "above_valence_band_eV": 2.6, "below_conduction_band_eV": 5.48}, {"charges": "+4/+2", "above_valence_band_eV": 3.06, "below_conduction_band_eV": 5.02}, {"charges": "+2/0", "above_valence_band_eV": 3.09, "below_conduction_band_eV": 4.99}]}}}, "formation_energy_from_the_elements_in_mid_gap": {"about": "The guest comes from its element at 0 K, and any atom that it replaces returns to its own, so no compound limits their chemical potentials. The Fermi level is in the middle of HSE06's gap, and each method has its own lowest charge there. The elements have r²SCAN's structures and magnetic orders in each method, but for weak moments and moves worth under 0.05 eV, and any change that r²SCAN found in a larger supercell is added in each. Unless it's noted otherwise, the r²SCAN and rev-vdW-DF2 values are VASP's, shifted by our DFT code's difference from it on single points in r²SCAN. The HSE06 value comes from the same code and supercells as its levels, with no dispersion forces. The rev-vdW-DF2 value comes from single points in VASP on r²SCAN's structures and spins, at each charge within 0.5 eV of the lowest in r²SCAN. HSE06's and rev-vdW-DF2's formation energies haven't been checked against measurements.", "r²SCAN": {"program": "VASP, shifted towards our DFT code", "charge": 0, "energy_eV": 5.32}, "HSE06": {"program": "our DFT code", "charge": 0, "energy_eV": 5.07, "by_charge_with_fermi_level_at_valence_band_top_eV": {"+6": -4.71, "+4": -2.39, "+2": 1.22, "0": 5.07}}, "rev-vdW-DF2": {"program": "VASP, shifted towards our DFT code", "charge": 0, "energy_eV": 5.29}, "agreement": {"on_the_sign": "they agree", "spread_eV": 0.25, "spread_as_percent_of_the_mean_size": 5}}, "explaining_quantities": {"about": "These are for the first supercell, and the charges that came out stable, except those whose energy is only an estimate. Each functional relaxes from the last one's structure, and stops once it's predicted to gain under 8 meV more (16 in r²SCAN, after its first step), so distances may be a few hundredths of an Å off its own minimum, or still the last one's. One k-point can split bonds that should be equal, by as much as 6% for a soft centre in a narrow gap, and so a splitting of that size doesn't show a real distortion. A guest's move off its site may be false too. Orbitals are Kohn–Sham ones at the supercell's one k-point, which misses the band edges, and count from that functional's own valence-band top with no correction for the cell's charge, so they aren't transition levels. The nearest atoms needn't all be bonded.", "host_band_edges_on_r²SCAN's_structure_with_the_mean_potentials_aligned": {"r²SCAN": {"valence_band_top_eV": 0.0, "conduction_band_bottom_eV": 5.12}, "HSE06": {"valence_band_top_eV": -0.83, "conduction_band_bottom_eV": 5.42}}, "host_static_permittivity_in_r²SCAN_principal_values": [11.2, 11.2, 11.2], "r²SCAN": {"moments_and_shares": "within VASP's atomic spheres", "nearest_atoms_of_the_replaced_atom_Å": {"Al": [1.77, 1.92]}, "by_charge": {"+6": {"nearest_atoms_Å": {"O": [1.52, 1.53, 1.54]}, "guest_off_its_site_Å": 1.48, "largest_move_of_a_host_atom_Å": 1.21, "the_cell's_moment_μB": 0, "highest_filled_orbital": {"eV": 0.05, "percent_on_the_guest": 0}, "lowest_empty_orbital": {"eV": 4.29, "percent_on_the_guest": 24}}, "+4": {"nearest_atoms_Å": {"O": [1.6, 1.66]}, "guest_off_its_site_Å": 1.21, "largest_move_of_a_host_atom_Å": 1.31, "the_cell's_moment_μB": 0, "highest_filled_orbital": {"eV": 0.84, "percent_on_the_guest": 44}, "lowest_empty_orbital": {"eV": 4.19, "percent_on_the_guest": 38}}, "+2": {"nearest_atoms_Å": {"O": [1.7], "Al": [2.2]}, "guest_off_its_site_Å": 0.68, "largest_move_of_a_host_atom_Å": 0.59, "the_cell's_moment_μB": 0, "highest_filled_orbital": {"eV": 0.26, "percent_on_the_guest": 37}, "lowest_empty_orbital": {"eV": 3.41, "percent_on_the_guest": 32}}, "0": {"no_atom_moved_in_this_functional": true, "nearest_atoms_Å": {"Al": [2.1, 2.22], "Y": [2.58, 2.59]}, "guest_off_its_site_Å": 0.25, "largest_move_of_a_host_atom_Å": 0.42, "the_cell's_moment_μB": 0, "highest_filled_orbital": {"eV": 0.99}, "lowest_empty_orbital": {"eV": 5.3, "percent_on_the_guest": 0}}}}, "HSE06": {"moments_and_shares": "Hirshfeld's and Voronoi's, in our DFT code", "nearest_atoms_of_the_replaced_atom_Å": {"Al": [1.77, 1.93]}, "by_charge": {"+6": {"nearest_atoms_Å": {"O": [1.51, 1.52, 1.53]}, "guest_off_its_site_Å": 1.5, "largest_move_of_a_host_atom_Å": 1.2, "the_cell's_moment_μB": 0, "highest_filled_orbital": {"eV": 0.02, "percent_on_the_guest": 0}, "lowest_empty_orbital": {"eV": 5.62, "percent_on_the_guest": 31}}, "+4": {"nearest_atoms_Å": {"O": [1.59, 1.63]}, "guest_off_its_site_Å": 1.22, "largest_move_of_a_host_atom_Å": 1.29, "the_cell's_moment_μB": 0, "highest_filled_orbital": {"eV": 1.09, "percent_on_the_guest": 50}, "lowest_empty_orbital": {"eV": 5.63, "percent_on_the_guest": 45}}, "+2": {"nearest_atoms_Å": {"O": [1.67], "Al": [2.21]}, "guest_off_its_site_Å": 0.71, "largest_move_of_a_host_atom_Å": 0.6, "the_cell's_moment_μB": 0, "highest_filled_orbital": {"eV": 0.5, "percent_on_the_guest": 46}, "lowest_empty_orbital": {"eV": 4.88}}, "0": {"nearest_atoms_Å": {"Al": [2.12, 2.22], "Y": [2.56, 2.59]}, "guest_off_its_site_Å": 0.23, "largest_move_of_a_host_atom_Å": 0.41, "the_cell's_moment_μB": 0, "highest_filled_orbital": {"eV": 1.18, "percent_on_the_guest": 53}, "lowest_empty_orbital": {"eV": 6.48, "percent_on_the_guest": 3}}, "-1": {"is_settled": false, "nearest_atoms_Å": {"Al": [2.1, 2.22], "Y": [2.56, 2.6]}, "guest_off_its_site_Å": 0.2, "largest_move_of_a_host_atom_Å": 0.4, "the_cell's_moment_μB": 1, "moment_on_the_guest_μB": 0.01, "highest_filled_orbital": {"eV": 5.53, "percent_on_the_guest": 2}, "lowest_empty_orbital": {"eV": 6.59, "percent_on_the_guest": 2}}}}, "DD-RSH-CAM": {"moments_and_shares": "Hirshfeld's and Voronoi's, in our DFT code", "nearest_atoms_of_the_replaced_atom_Å": {"Al": [1.76, 1.92]}, "by_charge": {"+6": {"nearest_atoms_Å": {"O": [1.5, 1.5, 1.5]}, "guest_off_its_site_Å": 1.54, "largest_move_of_a_host_atom_Å": 1.2, "the_cell's_moment_μB": 0, "highest_filled_orbital": {"eV": 0.04, "percent_on_the_guest": 2}, "lowest_empty_orbital": {"eV": 7.66, "percent_on_the_guest": 24}}, "+4": {"nearest_atoms_Å": {"O": [1.57, 1.62]}, "guest_off_its_site_Å": 1.24, "largest_move_of_a_host_atom_Å": 1.29, "the_cell's_moment_μB": 0, "highest_filled_orbital": {"eV": 1.51, "percent_on_the_guest": 54}, "lowest_empty_orbital": {"eV": 7.68, "percent_on_the_guest": 42}}, "+2": {"nearest_atoms_Å": {"O": [1.66], "Al": [2.21]}, "guest_off_its_site_Å": 0.71, "largest_move_of_a_host_atom_Å": 0.65, "the_cell's_moment_μB": 0, "highest_filled_orbital": {"eV": 0.81, "percent_on_the_guest": 50}, "lowest_empty_orbital": {"eV": 6.85, "percent_on_the_guest": 40}}, "0": {"nearest_atoms_Å": {"Al": [2.11, 2.23], "Y": [2.58, 2.59]}, "guest_off_its_site_Å": 0.23, "largest_move_of_a_host_atom_Å": 0.41, "the_cell's_moment_μB": 0, "highest_filled_orbital": {"eV": 1.49, "percent_on_the_guest": 57}, "lowest_empty_orbital": {"eV": 8.29, "percent_on_the_guest": 3}}, "-1": {"is_settled": false, "nearest_atoms_Å": {"Al": [2.11, 2.24], "Y": [2.59, 2.61]}, "guest_off_its_site_Å": 0.17, "largest_move_of_a_host_atom_Å": 0.4, "the_cell's_moment_μB": 1, "moment_on_the_guest_μB": 0.01, "highest_filled_orbital": {"eV": 6.08, "percent_on_the_guest": 1}, "lowest_empty_orbital": {"eV": 8.42, "percent_on_the_guest": 1}}}}}, "structure": {"host": {"relaxed_in": "r²SCAN", "relaxed_by": "our DFT code", "cell": {"a": 12.01}, "sites": [["Y", "24c", 0.125, 0, 0.25], ["Al", "16a", 0, 0, 0], ["Al", "24d", 0.375, 0, 0.25], ["O", "96h", 0.0307, 0.0504, 0.649]], "starting_structure": "a measured one from the Crystallography Open Database"}, "defect_in_r²SCAN": {"supercell_vectors_Å": [[6.005, 6.005, -6.005], [6.005, 6.005, 6.005], [6.005, -6.005, -6.005]], "the_16_nearest_atoms_from_the_guest_by_charge_Å": {"+6": [["O", 0.75, 1.29, -0.32], ["O", 0.76, -0.4, 1.27], ["O", 0.24, -0.83, -1.28], ["Y", -1.9, 1.96, -0.08], ["Al", 1.46, 1.91, 1.47], ["O", -2.14, 0.38, -1.82], ["O", -0.41, 2.24, 1.71], ["Al", -1.87, -1.47, -1.78], ["Al", 0.43, -2.1, 2.2], ["O", 1.14, -2.77, 0.77], ["O", 2.73, -1.1, -0.95], ["Al", 2.01, -0.38, -2.33], ["O", 3.1, 1.08, 1.06], ["O", -1.09, -3.07, -1.24], ["O", -1.24, -2.0, 2.58], ["O", -2.89, 1.06, 1.74]], "+4": [["O", 0.93, 0.0, 1.31], ["O", 0.78, 1.2, -0.83], ["Al", 1.59, 0.22, -2.18], ["Y", -1.65, 2.12, -0.44], ["Al", 0.65, -1.9, 1.94], ["O", -0.21, 2.49, 1.36], ["O", 1.33, -2.48, 0.44], ["Al", 1.61, 2.04, 1.17], ["O", 0.32, -0.87, -2.7], ["Al", -1.5, -1.24, -2.22], ["O", -1.91, 0.6, -2.2], ["O", -1.05, -1.76, 2.24], ["O", -2.64, 1.21, 1.4], ["O", 2.78, -0.81, -1.43], ["Y", -2.92, -1.18, 1.07], ["Al", -1.4, 1.81, 2.53]], "+2": [["O", 1.16, 1.16, -0.46], ["Al", 0.81, -1.13, 1.7], ["Al", -0.97, -0.99, -1.94], ["Y", -1.2, 2.31, -0.22], ["O", 0.86, -0.68, -2.52], ["O", -1.57, 0.85, -2.1], ["O", 1.84, 0.23, 2.1], ["Al", 2.08, 0.4, -1.87], ["O", 1.78, -2.23, 0.78], ["Y", -2.49, -0.97, 1.34], ["O", -0.62, -1.61, 2.52], ["O", -0.35, -2.71, -1.35], ["O", 0.27, 2.6, 1.62], ["O", -2.2, 1.41, 1.67], ["O", -2.65, -1.29, -1.07], ["Al", 2.07, 2.04, 1.48]], "0": [["Al", 1.09, -0.9, 1.56], ["Al", -0.64, -0.78, -1.98], ["Y", -0.69, 2.46, -0.3], ["Y", -2.11, -0.74, 1.31], ["O", -1.22, 1.07, -2.22], ["O", 1.91, 1.94, -0.58], ["O", 1.22, -0.37, -2.53], ["O", -2.37, -1.11, -1.26], ["O", 0.03, -2.54, -1.48], ["O", -0.23, -1.44, 2.56], ["O", 2.16, 0.44, 1.96], ["O", -1.85, 1.69, 1.62], ["O", 2.12, -2.01, 0.69], ["Al", 2.39, 0.76, -1.8], ["O", 0.62, 2.87, 1.56], ["Al", 2.42, 2.26, 1.21]]}}}, "notes": {"on all the methods": ["Charges from +6 to −2 were calculated, in a supercell of 80 atoms whose images lie 10.4 Å apart. There, at one mean-value k-point, away from Γ, VASP relaxed 161 defect structures with PBEsol, and then, with r²SCAN, the best at each charge that the defect held. A relaxation stops, often at its first step in the second functional, once it is predicted to gain under 4 meV more in the first or 8 meV in the second (16 after its first step), and that gain is counted. One that runs out of steps may have up to 50 meV left. The size correction (after Kumagai and Oba) uses a static permittivity of 11.2. Of the structures in PBEsol, 72 began from random distortions, at charges of +6, +5, +4, +3, +2, +1, 0 and −1. Where PBEsol left other forms near the best there, the lowest few were relaxed in r²SCAN too. Last, 15 in PBEsol began from the best structure of a nearby charge. That stage, with its finds carried to nearby charges, lowered the first supercell's own state by 0.56 eV at +6, 0.42 eV at +4 and 0.31 eV at +3.", "No charge more positive than +6 was calculated, though it may reach one, so a level may be missing, and the formation energy too high.", "An electron that might trap itself beside it wasn't sought.", "Only the nearest neighbours are listed, so longer bonds may be left out.", "Every value leaves out spin–orbit coupling, which in r²SCAN hardly changes the host's gap.", "The host was relaxed with its symmetry kept. On a coarser k-mesh that both codes took, VASP's gap with the supercell's PAW files differs from our DFT code's in HSE06 by +0.012 eV (+0.2%).", "DD-RSH-CAM's share of exact exchange comes from the electronic permittivity in r²SCAN, and wasn't made self-consistent. Fitted to the screening in the random-phase approximation on r²SCAN's bands, its inverse range is 1.45 Å⁻¹.", "The search can still miss a lower structure. In 91 settled defects of a random sample, twelve further random starting structures at each charge that they held lowered the least energy at some Fermi level by over 0.1 eV in 11, in r²SCAN's first supercell. The median of those falls was 0.4 eV (17% of the gap), and the largest 1.9 eV. Counting unstable charges too, 27 of 424 states fell by over 0.1 eV. This record's values include no such further random structures.", "At a charge of +4 and +3, the stage with random starts replaced the search's earlier state, for a gain of under 0.5 eV. That earlier state didn't go on to any larger supercell or hybrid, where it could be the lower. ", "To scale any error here, 0.1 eV is 1.6% of this crystal's gap in HSE06. The tests and other runs of ours that the methods' notes cite mostly used earlier builds of the programs."], "on r²SCAN": ["Aligned by the mean electrostatic potential, HSE06's valence-band top lies 0.83 eV below r²SCAN's, and its conduction-band bottom 0.31 eV above r²SCAN's, whose gap is 5.12 eV with the supercell's settings. Unless it is said below, a deep level stays put while those edges move, so its depth changes by that edge's shift.", "With r²SCAN, VASP also relaxed the states that are stable or nearly so in a larger supercell, of 160 atoms whose images lie 12.0 Å apart, and corrected them likewise. That changed their energies by −0.50 eV at +6, −0.24 eV at +5, −0.16 eV at +4, −0.08 eV at +3, −0.07 eV at +2, −0.04 eV at +1, −0.05 eV at 0 and −0.13 eV at −1. The results include those changes, while the structures and the relaxation that follows a capture are the first cell's. Any other charge takes the change of the nearest one that was repeated. Counting from the valence-band top, the first cell alone gave (+6/+4) at 0.86 eV; (+4/+2) at 1.68 eV; (+2/0) at 1.88 eV. A still larger cell might move (+6/+4) by up to as much again, either way.", "The level (+6/+4) takes more than one electron at once (negative U), and there the charge +5 lies 0.50 eV higher. The level (+4/+2) takes more than one electron at once (negative U), and there the charge +3 lies 0.39 eV higher. The level (+2/0) takes more than one electron at once (negative U), and there the charge +1 lies 0.12 eV higher. No negative state was found to be stable in the gap (though the crossing (0/−1) lies only 0.20 eV inside the conduction band).", "At a charge of 0, it has 2 Al at 2.10 to 2.22 Å and 2 Y at 2.58 Å, where O had 2 Al at 1.77 to 1.92 Å and 2 Y at 2.31 to 2.44 Å. At a charge of +2, it has 1 O at 1.70 Å and 1 Y at 2.61 Å, where O had 2 Al at 1.77 to 1.92 Å and 2 Y at 2.31 to 2.44 Å (of which 1 Y is now 2.99 Å away and 2 Al are now 2.20 to 2.38 Å away), and lies 0.7 Å off the site. At a charge of +4, it has 2 O at 1.60 to 1.66 Å, where O had 2 Al at 1.77 to 1.92 Å and 2 Y at 2.31 to 2.44 Å (of which 2 Y are now 2.72 to 3.32 Å away and 2 Al are now 2.79 to 2.95 Å away), and lies 1.2 Å off the site, and one Al atom has moved 1.3 Å away from the defect's site. At a charge of +6, it has 3 O at 1.53 Å, where O had 2 Al at 1.77 to 1.92 Å and 2 Y at 2.31 to 2.44 Å (of which 2 Y are now 2.73 to 3.72 Å away and 2 Al are now 2.97 to 3.07 Å away), and lies 1.5 Å off the site, and 2 Al atoms have moved 1.1 to 1.2 Å away from the defect's site.", "At a charge of +4 the defect can capture an electron from the conduction-band bottom, which frees 4.14 eV. The atoms then move, by 3.3 amu^½ Å in mass-weighted distance, and give 2.64 eV to phonons, so the emission peaks at 1.49 eV. Of that relaxation, 0.42 eV is the correction for the cell's size, mostly for the ions' polarisation beyond it. The motion and its forces are only those within the cell. The two states' parabolas cross 0.21 eV up, which is the classical barrier to capture without light. Any error in HSE06's gap passes into these energies. This capture is at the level (+4/+3), 2.12 eV above the valence-band top and 4.14 eV below the conduction-band bottom. That isn't among the levels above, since the state at a charge of +3 misses being stable by 0.39 eV where it comes nearest. In that state, with one unpaired electron and 76% of the atoms' spin on one S and one O, it has 1 O at 1.64 Å, where O had 2 Al at 1.77 to 1.92 Å and 2 Y at 2.31 to 2.44 Å (of which 2 Y are now 2.69 to 2.95 Å away and 2 Al are now 2.65 to 2.79 Å away), and lies 0.9 Å off the site, and one Al atom has moved 1.3 Å away from the defect's site. With the atoms held, the captured electron's level lies near its band as the supercell's own run has that, which needn't be at the edge from which these energies count. So it may be mixed with that band's states, which would weaken the forces, and the phonons' energy, the Huang–Rhys factor and any emission's width aren't settled. The electron is taken from its band's edge, though by this method it first traps itself in this crystal, by perhaps 0.25 eV, which would lower the zero-phonon line by as much. In our tests of an earlier version of this method in GaN, emission peaks were 0.15 to 0.9 eV too low, or 4 to 26% of its gap.", "At a charge of +6 the correction for the cell's size is 6.2 eV. It takes the charge as a point, and hasn't been tested here at so high a charge, so what rests on that state is less sure than usual.", "O₂ is taken as no richer than at 1000 K and 1 bar, and all else is at 0 K. With the Fermi level less than 1.12 eV above the valence-band top its energy is below zero, so it would form until it had pushed the Fermi level back.", "At a charge of −1, where it isn't stable, the last carriers may be the band's own, which only so small a cell holds near the defect. The size correction reaches 6.2 eV in the first supercell, so the energy at a charge of +6, +5, +4 and +3 is less sure. HSE06 often makes so wide a gap too narrow, by a few tenths of an eV or, in the widest, by over 2 eV, so levels may lie further from one edge or both than is given, and one just inside the true gap may be missed. The edges' error also passes into the formation energies of charged states, and of those with a shallow or localised carrier.", "The chemical potentials rest on energies at 0 K in r²SCAN, by our DFT code, of the elements, the host and any competing phases, each relaxed within its symmetry and searched for lower magnetic states in small cells. Those phases were picked from lists of known and predicted crystals by earlier calculations and learned potentials' estimates, so one may have been missed. Unmeasured cells that seem to be only the host with a little of the guest weren't counted.", "The formation energy depends only on the difference between the two chemical potentials, and other pairs may give the same.", "The potentials depend on a compound of which our lists have no measured structure. If it isn't really so stable, the defect would usually cost less."], "on HSE06": ["Our DFT code then relaxed the perfect cell and eight of the defect's structures in HSE06, on the same lattice. The perfect cell's atoms moved by up to 0.01 Å, which gained 0.02 eV, and the defect's structures were given the same moves beforehand. The valence-band top and the gap of 6.28 eV are HSE06's by our DFT code for the crystal's own cell, whose atoms were relaxed likewise, but on a k-mesh and with its symmetry kept. That widened the gap by 0.03 eV.", "A charge of −1 isn't counted, since its last carriers may belong to the host, and stay near the defect only in so small a cell. But it may be a real state of the defect.", "At each structure's end our DFT code searched for a lower electronic state, with the net spin free. The atoms were held in that search, so it can miss a state that is lower only once they have moved. For the states that count it found none more than 0.03 eV lower.", "With r²SCAN, VASP also relaxed the states that are stable or nearly so in a larger supercell, of 160 atoms whose images lie 12.0 Å apart, and corrected them likewise. That changed their energies by −0.50 eV at +6, −0.24 eV at +5, −0.16 eV at +4, −0.08 eV at +3, −0.07 eV at +2, −0.04 eV at +1, −0.05 eV at 0 and −0.13 eV at −1. HSE06 wasn't run in that cell, and its energies at those charges are given the same changes. A still larger cell might move a level by up to as much again, either way. Any other charge takes the change of the nearest one that was repeated.", "As the Fermi level rises through the gap, the defect's charge seems to go from +6 to +4, then +2, then 0, then −1. (+6/+4) lies 1.16 eV above the valence-band top and 5.12 eV below the conduction-band bottom. It takes more than one electron at once (negative U), and there the charge +5 lies 0.67 eV higher. (+4/+2) lies 1.81 eV above the valence-band top and 4.48 eV below the conduction-band bottom. It takes more than one electron at once (negative U), and there the charge +3 lies 0.54 eV higher. (+2/0) lies 1.92 eV above the valence-band top and 4.36 eV below the conduction-band bottom. It takes more than one electron at once (negative U), and there the charge +1 lies 0.29 eV higher. (0/−1) isn't settled, and came out 6.19 eV above the valence-band top and 0.09 eV below the conduction-band bottom.", "Counting from the valence-band top, the study from r²SCAN's energies, in HSE06's gap of 6.25 eV on r²SCAN's structure, has (+6/+4) at 1.03 eV; (+4/+2) at 1.72 eV; (+2/0) at 1.89 eV.", "At a charge of 0, it has 2 Al at 2.12 to 2.22 Å and 2 Y at 2.56 to 2.59 Å, where O had 2 Al at 1.77 to 1.93 Å and 2 Y at 2.30 to 2.44 Å. At a charge of −1, with one unpaired electron and 63% of the atoms' spin on three Y, it has 2 Al at 2.10 to 2.22 Å and 2 Y at 2.56 to 2.60 Å, where O had 2 Al at 1.77 to 1.93 Å and 2 Y at 2.30 to 2.44 Å. At a charge of +2, it has 1 O at 1.67 Å and 1 Y at 2.62 Å, where O had 2 Al at 1.77 to 1.93 Å and 2 Y at 2.30 to 2.44 Å (of which 1 Y is now 3.02 Å away and 2 Al are now 2.21 to 2.39 Å away), and lies 0.7 Å off the site. At a charge of +4, it has 2 O at 1.59 to 1.63 Å, where O had 2 Al at 1.77 to 1.93 Å and 2 Y at 2.30 to 2.44 Å (of which 2 Y are now 2.71 to 3.34 Å away and 2 Al are now 2.80 to 2.95 Å away), and lies 1.2 Å off the site, and one Al atom has moved 1.3 Å away from the defect's site. At a charge of +6, it has 3 O at 1.52 Å, where O had 2 Al at 1.77 to 1.93 Å and 2 Y at 2.30 to 2.44 Å (of which 2 Y are now 2.72 to 3.75 Å away and 2 Al are now 2.98 to 3.08 Å away), and lies 1.5 Å off the site, and 2 Al atoms have moved 1.1 to 1.2 Å away from the defect's site.", "The defect's own relaxation in HSE06 gained 0.05 eV at +6, 0.04 eV at +5, 0.04 eV at +4, 0.03 eV at +3, 0.03 eV at +2, 0.02 eV at +1, 0.01 eV at 0 and 0.08 eV at −1.", "The following capture's numbers are only for information, and aren't settled, since one of its two states isn't counted as stable. At a charge of +2 the defect can capture an electron from the conduction-band bottom, which frees 4.07 eV. The atoms then move, by 3.0 amu^½ Å in mass-weighted distance, and give 2.62 eV to phonons, so the emission peaks at 1.45 eV. Of that relaxation, 0.43 eV is the correction for the cell's size, mostly for the ions' polarisation beyond it. The motion and its forces are only those within the cell. By the forces that set off that motion, the phonons' mean energy is 64 meV, and so the Huang–Rhys factor is 41. That makes the band 0.96 eV wide at half its height in the cold, and 1.05 eV at 300 K. The two states' parabolas cross 0.20 eV up, which is the classical barrier to capture without light. Any error in HSE06's gap passes into these energies. This capture is at the level (+2/+1), 2.22 eV above the valence-band top and 4.07 eV below the conduction-band bottom. That isn't among the levels above, since the state at a charge of +1 misses being stable by 0.29 eV where it comes nearest. In that state, with one unpaired electron and 77% of the atoms' spin on one S and one O, it has 2 Al at 2.16 to 2.30 Å, 1 O at 2.37 Å and 2 Y at 2.60 to 2.77 Å, where O had 2 Al at 1.77 to 1.93 Å and 2 Y at 2.30 to 2.44 Å, and lies 0.5 Å off the site.", "At a charge of +6 the correction for the cell's size is 5.1 eV. It takes the charge as a point, and hasn't been tested here at so high a charge, so what rests on that state is less sure than usual.", "HSE06 often makes so wide a gap too narrow, by a few tenths of an eV or, in the widest, by over 2 eV, so levels may lie further from one edge or both than is given, and one just inside the true gap may be missed."], "on DD-RSH-CAM": ["Our DFT code then relaxed the perfect cell and eight of the defect's structures in DD-RSH-CAM, on the same lattice. The perfect cell's atoms moved by up to 0.02 Å, which gained 0.08 eV, and the defect's structures were given the same moves beforehand. The valence-band top and the gap of 8.08 eV are DD-RSH-CAM's by our DFT code for the crystal's own cell, whose atoms were relaxed likewise, but on a k-mesh and with its symmetry kept. That widened the gap by 0.01 eV. DD-RSH-CAM's share of exact exchange falls from 100% at short range to 29% at long range, which is the inverse of the crystal's electronic permittivity, and is half way between at 0.3 Å.", "A charge of −1 isn't counted, since its last carriers may belong to the host, and stay near the defect only in so small a cell. But it may be a real state of the defect.", "At each structure's end our DFT code searched for a lower electronic state, with the net spin free. The atoms were held in that search, so it can miss a state that is lower only once they have moved. For the states that count it found none more than 0.03 eV lower.", "With r²SCAN, VASP also relaxed the states that are stable or nearly so in a larger supercell, of 160 atoms whose images lie 12.0 Å apart, and corrected them likewise. That changed their energies by −0.50 eV at +6, −0.24 eV at +5, −0.16 eV at +4, −0.08 eV at +3, −0.07 eV at +2, −0.04 eV at +1, −0.05 eV at 0 and −0.13 eV at −1. DD-RSH-CAM wasn't run in that cell, and its energies at those charges are given the same changes. A still larger cell might move a level by up to as much again, either way. Any other charge takes the change of the nearest one that was repeated.", "As the Fermi level rises through the gap, the defect's charge seems to go from +6 to +4, then +2, then 0, then −1. (+6/+4) lies 2.60 eV above the valence-band top and 5.48 eV below the conduction-band bottom. It takes more than one electron at once (negative U), and there the charge +5 lies 0.82 eV higher. (+4/+2) lies 3.06 eV above the valence-band top and 5.02 eV below the conduction-band bottom. It takes more than one electron at once (negative U), and there the charge +3 lies 0.61 eV higher. (+2/0) lies 3.09 eV above the valence-band top and 4.99 eV below the conduction-band bottom. It takes more than one electron at once (negative U), and there the charge +1 lies 0.38 eV higher. (0/−1) isn't settled, and came out 7.46 eV above the valence-band top and 0.62 eV below the conduction-band bottom.", "Counting from the valence-band top, the study from r²SCAN's energies, in HSE06's gap of 6.3 eV, has (+6/+4) at 1.03 eV; (+4/+2) at 1.72 eV; (+2/0) at 1.89 eV. That puts (+6/+4) 5.22 eV, (+4/+2) 4.53 eV and (+2/0) 4.37 eV below HSE06's conduction-band bottom.", "At a charge of 0, it has 2 Al at 2.11 to 2.23 Å and 2 Y at 2.58 Å, where O had 2 Al at 1.76 to 1.92 Å and 2 Y at 2.30 to 2.46 Å. At a charge of −1, with one unpaired electron and 68% of the atoms' spin on three Y, it has 2 Al at 2.11 to 2.24 Å and 2 Y at 2.60 Å, where O had 2 Al at 1.76 to 1.92 Å and 2 Y at 2.30 to 2.46 Å. At a charge of +2, it has 1 O at 1.66 Å and 1 Y at 2.63 Å, where O had 2 Al at 1.76 to 1.92 Å and 2 Y at 2.30 to 2.46 Å (of which 1 Y is now 3.03 Å away and 2 Al are now 2.21 to 2.39 Å away), and lies 0.7 Å off the site. At a charge of +4, it has 2 O at 1.57 to 1.62 Å, where O had 2 Al at 1.76 to 1.92 Å and 2 Y at 2.30 to 2.46 Å (of which 2 Y are now 2.72 to 3.37 Å away and 2 Al are now 2.81 to 2.96 Å away), and lies 1.2 Å off the site, and one Al atom has moved 1.3 Å away from the defect's site. At a charge of +6, it has 3 O at 1.50 Å, where O had 2 Al at 1.76 to 1.92 Å and 2 Y at 2.30 to 2.46 Å (of which 2 Y are now 2.75 to 3.81 Å away and 2 Al are now 3.03 to 3.09 Å away), and lies 1.5 Å off the site, and 2 Al atoms have moved 1.1 to 1.2 Å away from the defect's site.", "The defect's own relaxation in DD-RSH-CAM gained 0.23 eV at +6, 0.22 eV at +5, 0.16 eV at +4, 0.10 eV at +3, 0.11 eV at +2, 0.06 eV at +1, 0.03 eV at 0 and 0.19 eV at −1.", "The following capture's numbers are only for information, and aren't settled, since one of its two states isn't counted as stable. At a charge of +2 the defect can capture an electron from the conduction-band bottom, which frees 4.61 eV. The atoms then move, by 3.1 amu^½ Å in mass-weighted distance, and give 2.71 eV to phonons, so the emission peaks at 1.90 eV. Of that relaxation, 0.43 eV is the correction for the cell's size, mostly for the ions' polarisation beyond it. The motion and its forces are only those within the cell. By the forces that set off that motion, the phonons' mean energy is 63 meV, and so the Huang–Rhys factor is 43. That makes the band 0.97 eV wide at half its height in the cold, and 1.06 eV at 300 K. The two states' parabolas cross 0.33 eV up, which is the classical barrier to capture without light. Any error in DD-RSH-CAM's gap passes into these energies. This capture is at the level (+2/+1), 3.47 eV above the valence-band top and 4.61 eV below the conduction-band bottom. That isn't among the levels above, since the state at a charge of +1 misses being stable by 0.38 eV where it comes nearest. In that state, with one unpaired electron and 81% of the atoms' spin on one S and one O, it has 2 Al at 2.16 to 2.31 Å, 1 O at 2.37 Å and 2 Y at 2.60 to 2.79 Å, where O had 2 Al at 1.76 to 1.92 Å and 2 Y at 2.30 to 2.46 Å, and lies 0.5 Å off the site.", "At a charge of +6 the correction for the cell's size is 5.1 eV. It takes the charge as a point, and hasn't been tested here at so high a charge, so what rests on that state is less sure than usual.", "In our tests on oxides of Zn, Cd or main-group metals, DD-RSH-CAM's gap was usually wider than the measured one, in nine of them by 0.7 eV on average. So this gap may be too wide, and levels may lie nearer one edge or both than is given."]}, "run_times": ["HSE06 single point, with a search for lower states, in our DFT code, 2 runs (80 atoms): 205 to 286 s each on 8 vCPUs (AMD EPYC).", "HSE06 relaxation, with a search for lower states, in our DFT code, 9 runs (80 atoms): 130 to 966 s each on 8 vCPUs (AMD EPYC, Intel Xeon).", "HSE06 band edges of the host in our DFT code (80 atoms): 66 s on 16 vCPUs (AMD EPYC).", "HSE06 relaxation of the host's own cell in our DFT code (80 atoms): 94 s on 8 vCPUs (AMD EPYC).", "HSE06 band edges of the host in our DFT code (80 atoms): 434 s on 8 vCPUs (Intel Xeon).", "DD-RSH-CAM single point, with a search for lower states, in our DFT code, 2 runs (80 atoms): 325 to 1,058 s each on 8 vCPUs (AMD EPYC, Intel Xeon).", "DD-RSH-CAM relaxation, with a search for lower states, in our DFT code, 9 runs (80 atoms): 237 to 2,317 s each on 8 vCPUs (AMD EPYC, Intel Xeon).", "DD-RSH-CAM band edges of the host in our DFT code (80 atoms): 80 s on 16 vCPUs (AMD EPYC).", "DD-RSH-CAM relaxation of the host's own cell in our DFT code (80 atoms): 570 s on 8 vCPUs (Intel Xeon).", "DD-RSH-CAM band edges of the host in our DFT code (80 atoms): 540 s on 8 vCPUs (Intel Xeon).", "HSE06 single point of a reference in our DFT code, 2 runs (2 to 32 atoms): 10 to 114 s each on 8 vCPUs (AMD EPYC).", "r²SCAN single point, with a search for lower states, in our DFT code, 5 runs (80 atoms): 33 to 142 s each on 8 vCPUs (AMD EPYC, Intel Xeon).", "r²SCAN single point of a reference in our DFT code, 2 runs (2 to 32 atoms): 9 to 12 s each on 8 vCPUs (AMD EPYC).", "G₀W₀ of the host in our DFT code (80 atoms): 156 s on 16 vCPUs (Intel Xeon).", "G₀W₀ of a doped supercell in our DFT code, 4 runs (80 atoms): 49 to 64 s each on 16 vCPUs (AMD EPYC, Intel Xeon)."]}